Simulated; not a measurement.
{"fragment": "N", "formula": "N", "covered_by": "(Cp)*, 3 in the cell, or 1.9 a nm²", "abbreviations": {"Cp": "cyclopentadienyl, C5H5"}, "face": "Ir(111)", "about": "Part of a network of reactions for the thermal atomic layer deposition of Ir on itself. The slab was cut from the crystal at rev-vdW-DF2's lattice (a = 3.859 Å), and is 11.1 Å thick, with its lowest 67% of atoms held. In rev-vdW-DF2's tests of this slab with Cl, CO and an adatom, a finer k-mesh than the energies' moved an energy of adsorption by up to 0.02 eV (1.0%), a wider cell (where the site was the same) by 0.05 eV (2.3%), and more held layers by 0.06 eV (2.9%), where the percentages are of those energies' mean size.", "method": "Plane-wave PAW DFT in our DFT code. rev-vdW-DF2 made the structures and vibrations, from starts that learned potentials proposed, and r²SCAN+rVV10, optB88-vdW and RPBE are single points on those structures. optB88-vdW is close kin to rev-vdW-DF2, so their agreement shows little. RPBE has no dispersion, so it binds large fragments too weakly, to the slab and to each other. A star marks what is adsorbed. Energies are electronic, with no zero-point energy unless they say so. PET-MAD ran with D3 dispersion. The slab is Ir150, with its lowest 100 atoms held, in a cell of 1.61 nm² by 27.5 Å, with a dipole correction. Its k-mesh is 2×2 shifted for structures and 3×3 shifted for energies, which are extrapolated from a Gaussian smearing of 0.2 eV. Each energy had a search for lower electronic states. rev-vdW-DF2's also tested for a magnet, and the other methods have spin only where it found one. In a bond or a structure the slab's atoms are marked (s) and the layer's (l), and z is from the slab's highest atom under the layer alone. Atoms count as bonded within 1.22 times the sum of their covalent radii plus 0.1 Å, and hollows of different stacking aren't told apart. Wavenumbers are with the slab held still, so by the reduced mass the stretch of a bond to one of its atoms is too low, by up to about half where that atom is much the lighter. The layer is held still too, so the stretch of a heavy atom's bond to one of its light atoms can be several times too low. The layer's copies are spectators, and whatever the equation names is added to them. Every structure has that same count, which stay whole on the slab but are arranged anew, and its energy is taken against the layer alone, as its own search arranged it, which needn't be the lowest way. What is added can squeeze the spectators into the rest of a small cell, which can cost more than on a wide face at this coverage. Only a metal atom that is added, bare or in a complex, may bond to spectators, and not if one of its ligands is their like. Any other bond to one counts as another species, and so as another step. Whether such a layer would form, or last at a process's temperature, isn't tested here.", "the_layer_alone_in_rev-vdW-DF2": {"copies_by_their_bonds": {"C to 1 Ir (×5)": 3}}, "known_errors": ["Against 9 binding energies of H, O and small molecules on Ru, Rh and Ir, derived from measurements, the mean absolute error was 0.33 eV (29% of the mean size) in rev-vdW-DF2, 0.49 (43%) in r²SCAN+rVV10, 0.33 (29%) in optB88-vdW and 0.29 (25%) in RPBE. In rev-vdW-DF2, all of them were too strong. RPBE's error is mostly that of NH₃ and two alkanes, which it binds too weakly or not at all. In rev-vdW-DF2, 7 differences between them of over 0.2 eV (0.61 on average) were 25% off, and 100% had the right sign. So rev-vdW-DF2 missed our pass mark (0.2 eV and 25%, with differences under 50% off and 85% right in sign). Trends between faces are barely tested. No measured case had a halogen, a precursor or a large ligand, or was on Mo or a compound.", "That check is of clean faces. Among spectators only two values were checked, water's binding among O on Ru and CO's barrier to burning among O on Rh (with 0.44 of a layer, against the measured 0.5), and the mean absolute error was 0.18 eV (20% of the mean size) in rev-vdW-DF2, 0.33 (37%) in r²SCAN+rVV10, 0.18 (21%) in optB88-vdW and 0.27 (30%) in RPBE. These are too few for a pass.", "A lower arrangement may exist. A fragment that is no step's reactant has seldom had such a start.", "Of 161 random states and tops on covered faces, a search twice as long from another seed found one lower by over 0.1 eV for 29 (18%), by 1.12 eV at most, and only a higher one for 25. It found one for 1 of the 2 that had none.", "In 14 random cases with no spin in the narrower cells, VASP's r²SCAN+rVV10 gave the saddles' heights over their two ends within 0.008 eV of this program's on average (1.0% of their mean size), and 0.04 eV at worst."], "search": "The learned potential PET-MAD relaxed 73 starts, and then 32 changes to the lowest. Some were set aside, as a spectator broke up (8 starts); it bonded to a spectator (1 start). Another learned potential relaxed the lowest again. DFT relaxed 4 of the proposed structures.", "reaction": "NH3(g) → N* + 1.5 H2(g)", "its_energy_eV": {"covered": {"rev-vdW-DF2": 0.56, "r²SCAN+rVV10": 0.6, "optB88-vdW": 0.57, "RPBE": 0.97, "range": "0.41 eV, 61% of their mean size (0.04 eV without RPBE)", "signs": "agree"}, "clean": {"rev-vdW-DF2": 0.49, "r²SCAN+rVV10": 0.52, "optB88-vdW": 0.51, "RPBE": 0.91}}, "rise_from_the_clean_face_eV": {"rev-vdW-DF2": 0.07, "r²SCAN+rVV10": 0.08, "optB88-vdW": 0.05, "RPBE": 0.06, "range": "0.03 eV, of values near zero (0.03 eV without RPBE)", "signs": "agree"}, "in_rev-vdW-DF2": {"bonded": "N to 3 Ir", "bonded_on_the_clean_face": "N to 3 Ir", "bonds_to_the_slab_Å": {"N1–Ir(s)": [1.96, 1.96, 1.96]}, "bader_charge_e": -0.78, "work_function_eV": {"the_layer_alone": 4.04, "with_it": 4.06}, "wavenumbers_cm-1": "447 453 536", "to_the_nearest_spectators_Å": ["N1–H(l) 3.35", "N1–C(l) 4.69", "N1–C(l) 4.70"], "structure_Å": "N1 0.00 0.00 0.97; Ir(s) -1.41 -0.82 -0.12; Ir(s) 1.42 -0.79 -0.13; Ir(s) -0.01 1.64 -0.11; H(l) 1.58 -2.54 2.48; C(l) -4.56 -0.51 1.92; C(l) 1.84 4.22 1.92"}, "notes": ["Some of the clean face's values are from a cell of another width."], "run_times": ["a search for a fragment's layers with the learned potential PET-MAD (230 atoms): 4,885 s on 16 vCPUs (AMD EPYC).", "anneals by molecular dynamics, and relaxations with a learned potential, and not DFT (180 atoms): 146 s on one shared H100.", "relaxations with a learned potential, and not DFT, 2 runs (180 to 181 atoms): 1 s each on one shared H100.", "rev-vdW-DF2 relaxation of a slab in our DFT code, 9 runs (180 to 181 atoms): 199 to 424 s each on 16 vCPUs (AMD EPYC, Intel Xeon).", "a run of our DFT code that needed more memory, 3 runs (180 to 181 atoms): 338 to 539 s each on 16 vCPUs (AMD EPYC, Intel Xeon).", "rev-vdW-DF2 single point on a slab in our DFT code, with a search for lower electronic states, 3 runs (180 to 181 atoms): 706 to 957 s each on 32 vCPUs (AMD EPYC, Intel Xeon).", "a search for a fragment's poses with the learned potential PET-MAD (151 atoms): 72 s on 16 vCPUs (AMD EPYC).", "a search for a fragment's poses among spectators with the learned potential PET-MAD (181 atoms): 352 s on 16 vCPUs (AMD EPYC).", "r²SCAN+rVV10 single point on a slab in our DFT code, with a search for lower electronic states, 2 runs (180 to 181 atoms): 1,218 to 2,469 s each on 16 vCPUs (Intel Xeon).", "optB88-vdW single point on a slab in our DFT code, with a search for lower electronic states, 2 runs (180 to 181 atoms): 444 to 536 s each on 16 vCPUs (Intel Xeon).", "RPBE single point on a slab in our DFT code, with a search for lower electronic states, 2 runs (180 to 181 atoms): 559 to 733 s each on 16 vCPUs (Intel Xeon).", "rev-vdW-DF2 single point on a slab in our DFT code, with a search for lower electronic states (180 atoms): 213 s on 16 vCPUs (Intel Xeon).", "rev-vdW-DF2 force constants of an adsorbate by finite differences in our DFT code (181 atoms): 978 s on 16 vCPUs (Intel Xeon)."]}